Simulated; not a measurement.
{"series": "on α-cristobalite SiO₂(101) with 4.9 single silanols per nm²: first SiMeCl₃ binds at O–H and loses Cl as HCl; and in this step HY replaces the grafted group's Cl with Y, releasing HCl", "what_changes": "the molecule HY", "about": "These values are gathered from the members' own records, and the series may have further members that aren't given here. A pair of members is compared in the methods that have both. The methods disagree on it if two put it in opposite orders, each by more than any stated margin, and it's otherwise too close to tell if one is within that margin. Signs are counted likewise. A percentage is null where the mean size is within the margin. Agreement between methods doesn't show that they're right.", "quantities": [{"quantity": "the barrier from the lowest earlier minimum on the surface to the saddle, in eV", "methods_and_checks": ["Plane-wave PAW DFT on slabs in VASP 6.6.1, with no zero-point terms. A learned potential proposed the structures, r²SCAN+rVV10 converged them, and any other method is a single point on those. This sort of step missed our check against measurements. Against 4 measured apparent activation energies, of silanes with silica's OH and of water with Al–CH₃, with zero-point terms added, r²SCAN+rVV10 was off by 0.27 eV on average (31% of their mean size), and too low in 2. On the same structures the error was 0.26 eV (30%) in HSE06-D3(BJ), 0.28 eV (33%) in rev-vdW-DF2, 0.48 eV (56%) in RPBE. Of 5 differences over 0.3 eV between those cases, r²SCAN+rVV10 had the right sign in 3, and was off by 0.45 eV (55%) on average. One reference was measured in supercritical CO₂, and one is our slope through two measured rates. No barrier of a metal precursor, or on a nitride, was checked. As a rough test of energies, one molecule's ligand exchanges in r²SCAN+rVV10 released this share of a whole cycle's measured heat, which includes the film's condensation: 72% for Al₂O₃. These checks, and any counts of repeated searches, are from calculations in our DFT code, another code. On our DFT code's structures for 81 cases, VASP's barriers and energies differed from that code's by a mean 0.016 eV in r²SCAN+rVV10 (1.4% of their mean size), by 0.009 eV or less in HSE06-D3(BJ) and RPBE (under 1%), and by 0.031 eV in rev-vdW-DF2 (3%). In the 38 quickest of 64 cases that were repeated whole, r²SCAN+rVV10's values differed by a median 0.013 eV (1%). But three of those searches ended with another path or site, and had values up to fourfold, or 1.5 eV, apart. RPBE has no dispersion term, so can put a state that dispersion binds, as it does a large adsorbed molecule, far too high. The methods' agreement is therefore also counted without it. A value “on a cluster” is a hybrid's on the slab, corrected to the named method on a cluster that is cut from it, and so isn't independent of that hybrid's."], "members": [{"member": "H₂O", "r²SCAN+rVV10": 0.87, "CCSD(T) on a cluster": 0.96, "HSE06-D3(BJ)": 0.94, "rev-vdW-DF2": 0.89, "RPBE": 1.04, "ωB97M-V on a cluster": 0.9}, {"member": "NH₃", "r²SCAN+rVV10": 0.7, "CCSD(T) on a cluster": 0.79, "HSE06-D3(BJ)": 0.75, "rev-vdW-DF2": 0.7, "RPBE": 1.01, "ωB97M-V on a cluster": 0.77}], "agreement": {"margin": 0.03, "all methods but CCSD(T) on a cluster and RPBE and ωB97M-V on a cluster": {"on_each_member's_sign": {"agree": 2, "disagree": 0}, "on_each_pair's_order": {"agree": 1, "disagree": 0}}, "all methods": {"on_each_member's_sign": {"agree": 2, "disagree": 0}, "on_each_pair's_order": {"agree": 0, "disagree": 0, "too_close_to_tell": 1}}, "HSE06-D3(BJ) against r²SCAN+rVV10": {"on_each_member's_sign": {"agree": 2, "disagree": 0}, "on_each_pair's_order": {"agree": 1, "disagree": 0}, "mean_difference": 0.06, "mean_absolute_difference_as_percent_of_the_mean_size": 7.6, "mean_absolute_difference_in_changes_between_members_as_percent_of_their_mean_size": 11.8}, "rev-vdW-DF2 against r²SCAN+rVV10": {"on_each_member's_sign": {"agree": 2, "disagree": 0}, "on_each_pair's_order": {"agree": 1, "disagree": 0}, "mean_difference": 0.01, "mean_absolute_difference_as_percent_of_the_mean_size": 1.3, "mean_absolute_difference_in_changes_between_members_as_percent_of_their_mean_size": 11.8}, "CCSD(T) on a cluster against r²SCAN+rVV10": {"on_each_member's_sign": {"agree": 2, "disagree": 0}, "on_each_pair's_order": {"agree": 1, "disagree": 0}, "mean_difference": 0.09, "mean_absolute_difference_as_percent_of_the_mean_size": 11.5, "mean_absolute_difference_in_changes_between_members_as_percent_of_their_mean_size": 0.0}, "RPBE against r²SCAN+rVV10": {"on_each_member's_sign": {"agree": 2, "disagree": 0}, "on_each_pair's_order": {"agree": 0, "disagree": 0, "too_close_to_tell": 1}, "mean_difference": 0.24, "mean_absolute_difference_as_percent_of_the_mean_size": 30.6, "mean_absolute_difference_in_changes_between_members_as_percent_of_their_mean_size": 82.4}, "ωB97M-V on a cluster against r²SCAN+rVV10": {"on_each_member's_sign": {"agree": 2, "disagree": 0}, "on_each_pair's_order": {"agree": 1, "disagree": 0}, "mean_difference": 0.05, "mean_absolute_difference_as_percent_of_the_mean_size": 6.4, "mean_absolute_difference_in_changes_between_members_as_percent_of_their_mean_size": 23.5}}}, {"quantity": "the largest rise on the whole way from the reactants to the products, any desorption included, in eV", "methods_and_checks": ["Plane-wave PAW DFT on slabs in VASP 6.6.1, with no zero-point terms. A learned potential proposed the structures, r²SCAN+rVV10 converged them, and any other method is a single point on those. This sort of step missed our check against measurements. Against 4 measured apparent activation energies, of silanes with silica's OH and of water with Al–CH₃, with zero-point terms added, r²SCAN+rVV10 was off by 0.27 eV on average (31% of their mean size), and too low in 2. On the same structures the error was 0.26 eV (30%) in HSE06-D3(BJ), 0.28 eV (33%) in rev-vdW-DF2, 0.48 eV (56%) in RPBE. Of 5 differences over 0.3 eV between those cases, r²SCAN+rVV10 had the right sign in 3, and was off by 0.45 eV (55%) on average. One reference was measured in supercritical CO₂, and one is our slope through two measured rates. No barrier of a metal precursor, or on a nitride, was checked. As a rough test of energies, one molecule's ligand exchanges in r²SCAN+rVV10 released this share of a whole cycle's measured heat, which includes the film's condensation: 72% for Al₂O₃. These checks, and any counts of repeated searches, are from calculations in our DFT code, another code. On our DFT code's structures for 81 cases, VASP's barriers and energies differed from that code's by a mean 0.016 eV in r²SCAN+rVV10 (1.4% of their mean size), by 0.009 eV or less in HSE06-D3(BJ) and RPBE (under 1%), and by 0.031 eV in rev-vdW-DF2 (3%). In the 38 quickest of 64 cases that were repeated whole, r²SCAN+rVV10's values differed by a median 0.013 eV (1%). But three of those searches ended with another path or site, and had values up to fourfold, or 1.5 eV, apart. RPBE has no dispersion term, so can put a state that dispersion binds, as it does a large adsorbed molecule, far too high. The methods' agreement is therefore also counted without it. A value “on a cluster” is a hybrid's on the slab, corrected to the named method on a cluster that is cut from it, and so isn't independent of that hybrid's."], "members": [{"member": "H₂O", "r²SCAN+rVV10": 0.87, "CCSD(T) on a cluster": 0.96, "HSE06-D3(BJ)": 0.94, "rev-vdW-DF2": 0.89, "RPBE": 1.04, "ωB97M-V on a cluster": 0.9}, {"member": "NH₃", "r²SCAN+rVV10": 0.89, "CCSD(T) on a cluster": 0.81, "HSE06-D3(BJ)": 0.9, "rev-vdW-DF2": 0.88, "RPBE": 1.01, "ωB97M-V on a cluster": 0.84}], "agreement": {"margin": 0.03, "all methods but CCSD(T) on a cluster and RPBE and ωB97M-V on a cluster": {"on_each_member's_sign": {"agree": 2, "disagree": 0}, "on_each_pair's_order": {"agree": 0, "disagree": 0, "too_close_to_tell": 1}}, "all methods": {"on_each_member's_sign": {"agree": 2, "disagree": 0}, "on_each_pair's_order": {"agree": 0, "disagree": 0, "too_close_to_tell": 1}}, "HSE06-D3(BJ) against r²SCAN+rVV10": {"on_each_member's_sign": {"agree": 2, "disagree": 0}, "on_each_pair's_order": {"agree": 0, "disagree": 0, "too_close_to_tell": 1}, "mean_difference": 0.04, "mean_absolute_difference_as_percent_of_the_mean_size": 4.5, "mean_absolute_difference_in_changes_between_members_as_percent_of_their_mean_size": null}, "rev-vdW-DF2 against r²SCAN+rVV10": {"on_each_member's_sign": {"agree": 2, "disagree": 0}, "on_each_pair's_order": {"agree": 0, "disagree": 0, "too_close_to_tell": 1}, "mean_difference": 0.005, "mean_absolute_difference_as_percent_of_the_mean_size": 1.7, "mean_absolute_difference_in_changes_between_members_as_percent_of_their_mean_size": null}, "CCSD(T) on a cluster against r²SCAN+rVV10": {"on_each_member's_sign": {"agree": 2, "disagree": 0}, "on_each_pair's_order": {"agree": 0, "disagree": 0, "too_close_to_tell": 1}, "mean_difference": 0.005, "mean_absolute_difference_as_percent_of_the_mean_size": 9.7, "mean_absolute_difference_in_changes_between_members_as_percent_of_their_mean_size": null}, "RPBE against r²SCAN+rVV10": {"on_each_member's_sign": {"agree": 2, "disagree": 0}, "on_each_pair's_order": {"agree": 0, "disagree": 0, "too_close_to_tell": 1}, "mean_difference": 0.145, "mean_absolute_difference_as_percent_of_the_mean_size": 16.5, "mean_absolute_difference_in_changes_between_members_as_percent_of_their_mean_size": null}, "ωB97M-V on a cluster against r²SCAN+rVV10": {"on_each_member's_sign": {"agree": 2, "disagree": 0}, "on_each_pair's_order": {"agree": 0, "disagree": 0, "too_close_to_tell": 1}, "mean_difference": -0.01, "mean_absolute_difference_as_percent_of_the_mean_size": 4.5, "mean_absolute_difference_in_changes_between_members_as_percent_of_their_mean_size": null}}}, {"quantity": "the saddle's energy from the gas, in eV", "methods_and_checks": ["Plane-wave PAW DFT on slabs in VASP 6.6.1, with no zero-point terms. A learned potential proposed the structures, r²SCAN+rVV10 converged them, and any other method is a single point on those. This sort of step missed our check against measurements. Against 4 measured apparent activation energies, of silanes with silica's OH and of water with Al–CH₃, with zero-point terms added, r²SCAN+rVV10 was off by 0.27 eV on average (31% of their mean size), and too low in 2. On the same structures the error was 0.26 eV (30%) in HSE06-D3(BJ), 0.28 eV (33%) in rev-vdW-DF2, 0.48 eV (56%) in RPBE. Of 5 differences over 0.3 eV between those cases, r²SCAN+rVV10 had the right sign in 3, and was off by 0.45 eV (55%) on average. One reference was measured in supercritical CO₂, and one is our slope through two measured rates. No barrier of a metal precursor, or on a nitride, was checked. As a rough test of energies, one molecule's ligand exchanges in r²SCAN+rVV10 released this share of a whole cycle's measured heat, which includes the film's condensation: 72% for Al₂O₃. These checks, and any counts of repeated searches, are from calculations in our DFT code, another code. On our DFT code's structures for 81 cases, VASP's barriers and energies differed from that code's by a mean 0.016 eV in r²SCAN+rVV10 (1.4% of their mean size), by 0.009 eV or less in HSE06-D3(BJ) and RPBE (under 1%), and by 0.031 eV in rev-vdW-DF2 (3%). In the 38 quickest of 64 cases that were repeated whole, r²SCAN+rVV10's values differed by a median 0.013 eV (1%). But three of those searches ended with another path or site, and had values up to fourfold, or 1.5 eV, apart. RPBE has no dispersion term, so can put a state that dispersion binds, as it does a large adsorbed molecule, far too high. The methods' agreement is therefore also counted without it. A value “on a cluster” is a hybrid's on the slab, corrected to the named method on a cluster that is cut from it, and so isn't independent of that hybrid's."], "members": [{"member": "H₂O", "r²SCAN+rVV10": 0.13, "CCSD(T) on a cluster": 0.26, "HSE06-D3(BJ)": 0.23, "rev-vdW-DF2": 0.19, "RPBE": 0.72, "ωB97M-V on a cluster": 0.19}, {"member": "NH₃", "r²SCAN+rVV10": -0.04, "CCSD(T) on a cluster": 0.14, "HSE06-D3(BJ)": 0.03, "rev-vdW-DF2": -0.04, "RPBE": 0.62, "ωB97M-V on a cluster": 0.12}], "agreement": {"margin": 0.03, "all methods but CCSD(T) on a cluster and RPBE and ωB97M-V on a cluster": {"on_each_member's_sign": {"agree": 1, "disagree": 0, "too_close_to_tell": 1}, "on_each_pair's_order": {"agree": 1, "disagree": 0}}, "all methods": {"on_each_member's_sign": {"agree": 1, "disagree": 1}, "on_each_pair's_order": {"agree": 1, "disagree": 0}}, "HSE06-D3(BJ) against r²SCAN+rVV10": {"on_each_member's_sign": {"agree": 1, "disagree": 0, "too_close_to_tell": 1}, "on_each_pair's_order": {"agree": 1, "disagree": 0}, "mean_difference": 0.085, "mean_absolute_difference_as_percent_of_the_mean_size": 100.0, "mean_absolute_difference_in_changes_between_members_as_percent_of_their_mean_size": 17.6}, "rev-vdW-DF2 against r²SCAN+rVV10": {"on_each_member's_sign": {"agree": 2, "disagree": 0}, "on_each_pair's_order": {"agree": 1, "disagree": 0}, "mean_difference": 0.03, "mean_absolute_difference_as_percent_of_the_mean_size": 35.3, "mean_absolute_difference_in_changes_between_members_as_percent_of_their_mean_size": 35.3}, "CCSD(T) on a cluster against r²SCAN+rVV10": {"on_each_member's_sign": {"agree": 1, "disagree": 1}, "on_each_pair's_order": {"agree": 1, "disagree": 0}, "mean_difference": 0.155, "mean_absolute_difference_as_percent_of_the_mean_size": 182.4, "mean_absolute_difference_in_changes_between_members_as_percent_of_their_mean_size": 29.4}, "RPBE against r²SCAN+rVV10": {"on_each_member's_sign": {"agree": 1, "disagree": 1}, "on_each_pair's_order": {"agree": 1, "disagree": 0}, "mean_difference": 0.625, "mean_absolute_difference_as_percent_of_the_mean_size": 735.3, "mean_absolute_difference_in_changes_between_members_as_percent_of_their_mean_size": 41.2}, "ωB97M-V on a cluster against r²SCAN+rVV10": {"on_each_member's_sign": {"agree": 1, "disagree": 1}, "on_each_pair's_order": {"agree": 1, "disagree": 0}, "mean_difference": 0.11, "mean_absolute_difference_as_percent_of_the_mean_size": 129.4, "mean_absolute_difference_in_changes_between_members_as_percent_of_their_mean_size": 58.8}}}, {"quantity": "the adsorption energy, in eV", "methods_and_checks": ["Plane-wave PAW DFT on slabs in VASP 6.6.1, with no zero-point terms. A learned potential proposed the structures, r²SCAN+rVV10 converged them, and any other method is a single point on those. This sort of step missed our check against measurements. Against 4 measured apparent activation energies, of silanes with silica's OH and of water with Al–CH₃, with zero-point terms added, r²SCAN+rVV10 was off by 0.27 eV on average (31% of their mean size), and too low in 2. On the same structures the error was 0.26 eV (30%) in HSE06-D3(BJ), 0.28 eV (33%) in rev-vdW-DF2, 0.48 eV (56%) in RPBE. Of 5 differences over 0.3 eV between those cases, r²SCAN+rVV10 had the right sign in 3, and was off by 0.45 eV (55%) on average. One reference was measured in supercritical CO₂, and one is our slope through two measured rates. No barrier of a metal precursor, or on a nitride, was checked. As a rough test of energies, one molecule's ligand exchanges in r²SCAN+rVV10 released this share of a whole cycle's measured heat, which includes the film's condensation: 72% for Al₂O₃. These checks, and any counts of repeated searches, are from calculations in our DFT code, another code. On our DFT code's structures for 81 cases, VASP's barriers and energies differed from that code's by a mean 0.016 eV in r²SCAN+rVV10 (1.4% of their mean size), by 0.009 eV or less in HSE06-D3(BJ) and RPBE (under 1%), and by 0.031 eV in rev-vdW-DF2 (3%). In the 38 quickest of 64 cases that were repeated whole, r²SCAN+rVV10's values differed by a median 0.013 eV (1%). But three of those searches ended with another path or site, and had values up to fourfold, or 1.5 eV, apart. RPBE has no dispersion term, so can put a state that dispersion binds, as it does a large adsorbed molecule, far too high. The methods' agreement is therefore also counted without it. A value “on a cluster” is a hybrid's on the slab, corrected to the named method on a cluster that is cut from it, and so isn't independent of that hybrid's."], "members": [{"member": "H₂O", "r²SCAN+rVV10": -0.74, "CCSD(T) on a cluster": -0.7, "HSE06-D3(BJ)": -0.71, "rev-vdW-DF2": -0.7, "RPBE": -0.32, "ωB97M-V on a cluster": -0.7}, {"member": "NH₃", "r²SCAN+rVV10": -0.74, "CCSD(T) on a cluster": -0.65, "HSE06-D3(BJ)": -0.72, "rev-vdW-DF2": -0.74, "RPBE": -0.4, "ωB97M-V on a cluster": -0.66}], "agreement": {"margin": 0.03, "all methods but CCSD(T) on a cluster and RPBE and ωB97M-V on a cluster": {"on_each_member's_sign": {"agree": 2, "disagree": 0}, "on_each_pair's_order": {"agree": 0, "disagree": 0, "too_close_to_tell": 1}}, "all methods": {"on_each_member's_sign": {"agree": 2, "disagree": 0}, "on_each_pair's_order": {"agree": 0, "disagree": 1}}, "HSE06-D3(BJ) against r²SCAN+rVV10": {"on_each_member's_sign": {"agree": 2, "disagree": 0}, "on_each_pair's_order": {"agree": 0, "disagree": 0, "too_close_to_tell": 1}, "mean_difference": 0.025, "mean_absolute_difference_as_percent_of_the_mean_size": 3.4, "mean_absolute_difference_in_changes_between_members_as_percent_of_their_mean_size": null}, "rev-vdW-DF2 against r²SCAN+rVV10": {"on_each_member's_sign": {"agree": 2, "disagree": 0}, "on_each_pair's_order": {"agree": 0, "disagree": 0, "too_close_to_tell": 1}, "mean_difference": 0.02, "mean_absolute_difference_as_percent_of_the_mean_size": 2.7, "mean_absolute_difference_in_changes_between_members_as_percent_of_their_mean_size": null}, "CCSD(T) on a cluster against r²SCAN+rVV10": {"on_each_member's_sign": {"agree": 2, "disagree": 0}, "on_each_pair's_order": {"agree": 0, "disagree": 0, "too_close_to_tell": 1}, "mean_difference": 0.065, "mean_absolute_difference_as_percent_of_the_mean_size": 8.8, "mean_absolute_difference_in_changes_between_members_as_percent_of_their_mean_size": null}, "RPBE against r²SCAN+rVV10": {"on_each_member's_sign": {"agree": 2, "disagree": 0}, "on_each_pair's_order": {"agree": 0, "disagree": 0, "too_close_to_tell": 1}, "mean_difference": 0.38, "mean_absolute_difference_as_percent_of_the_mean_size": 51.4, "mean_absolute_difference_in_changes_between_members_as_percent_of_their_mean_size": null}, "ωB97M-V on a cluster against r²SCAN+rVV10": {"on_each_member's_sign": {"agree": 2, "disagree": 0}, "on_each_pair's_order": {"agree": 0, "disagree": 0, "too_close_to_tell": 1}, "mean_difference": 0.06, "mean_absolute_difference_as_percent_of_the_mean_size": 8.1, "mean_absolute_difference_in_changes_between_members_as_percent_of_their_mean_size": null}}}, {"quantity": "the reaction energy, in eV", "methods_and_checks": ["Plane-wave PAW DFT on slabs in VASP 6.6.1, with no zero-point terms. A learned potential proposed the structures, r²SCAN+rVV10 converged them, and any other method is a single point on those. This sort of step missed our check against measurements. Against 4 measured apparent activation energies, of silanes with silica's OH and of water with Al–CH₃, with zero-point terms added, r²SCAN+rVV10 was off by 0.27 eV on average (31% of their mean size), and too low in 2. On the same structures the error was 0.26 eV (30%) in HSE06-D3(BJ), 0.28 eV (33%) in rev-vdW-DF2, 0.48 eV (56%) in RPBE. Of 5 differences over 0.3 eV between those cases, r²SCAN+rVV10 had the right sign in 3, and was off by 0.45 eV (55%) on average. One reference was measured in supercritical CO₂, and one is our slope through two measured rates. No barrier of a metal precursor, or on a nitride, was checked. As a rough test of energies, one molecule's ligand exchanges in r²SCAN+rVV10 released this share of a whole cycle's measured heat, which includes the film's condensation: 72% for Al₂O₃. These checks, and any counts of repeated searches, are from calculations in our DFT code, another code. On our DFT code's structures for 81 cases, VASP's barriers and energies differed from that code's by a mean 0.016 eV in r²SCAN+rVV10 (1.4% of their mean size), by 0.009 eV or less in HSE06-D3(BJ) and RPBE (under 1%), and by 0.031 eV in rev-vdW-DF2 (3%). In the 38 quickest of 64 cases that were repeated whole, r²SCAN+rVV10's values differed by a median 0.013 eV (1%). But three of those searches ended with another path or site, and had values up to fourfold, or 1.5 eV, apart. RPBE has no dispersion term, so can put a state that dispersion binds, as it does a large adsorbed molecule, far too high. The methods' agreement is therefore also counted without it. A value “on a cluster” is a hybrid's on the slab, corrected to the named method on a cluster that is cut from it, and so isn't independent of that hybrid's."], "members": [{"member": "H₂O", "r²SCAN+rVV10": -0.38, "HSE06-D3(BJ)": -0.33, "rev-vdW-DF2": -0.33, "RPBE": -0.28}, {"member": "NH₃", "r²SCAN+rVV10": 0.09, "HSE06-D3(BJ)": 0.14, "rev-vdW-DF2": 0.09, "RPBE": 0.23}], "agreement": {"margin": 0.03, "all methods but RPBE": {"on_each_member's_sign": {"agree": 2, "disagree": 0}, "on_each_pair's_order": {"agree": 1, "disagree": 0}}, "all methods": {"on_each_member's_sign": {"agree": 2, "disagree": 0}, "on_each_pair's_order": {"agree": 1, "disagree": 0}}, "HSE06-D3(BJ) against r²SCAN+rVV10": {"on_each_member's_sign": {"agree": 2, "disagree": 0}, "on_each_pair's_order": {"agree": 1, "disagree": 0}, "mean_difference": 0.05, "mean_absolute_difference_as_percent_of_the_mean_size": 21.3, "mean_absolute_difference_in_changes_between_members_as_percent_of_their_mean_size": 0.0}, "rev-vdW-DF2 against r²SCAN+rVV10": {"on_each_member's_sign": {"agree": 2, "disagree": 0}, "on_each_pair's_order": {"agree": 1, "disagree": 0}, "mean_difference": 0.025, "mean_absolute_difference_as_percent_of_the_mean_size": 10.6, "mean_absolute_difference_in_changes_between_members_as_percent_of_their_mean_size": 10.6}, "RPBE against r²SCAN+rVV10": {"on_each_member's_sign": {"agree": 2, "disagree": 0}, "on_each_pair's_order": {"agree": 1, "disagree": 0}, "mean_difference": 0.12, "mean_absolute_difference_as_percent_of_the_mean_size": 51.1, "mean_absolute_difference_in_changes_between_members_as_percent_of_their_mean_size": 8.5}}}]}